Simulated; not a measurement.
{"formula": "Pb2Pt3O8", "space_group": "C2/m", "property": "relaxed structure and formation energy", "method": {"name": "r²SCAN+rVV10", "program": "dft", "known_error": "On layered crystals in our tests, it missed measured formation enthalpies by 0.08 eV per atom and volumes by 1.9% on average. Its competing phases and elements may have used any of our builds. Put on one zero, their energies agreed within 0.13 meV per atom in nine of ten, but about one magnetic run in fifty ended in another state."}, "notes": ["A learned potential took the relaxation's first steps, and DFT finished it. No distortion of lower symmetry was looked for, except any that an order of spins or orbitals brings, so the crystal may be unstable against one.", "The values with spin–orbit coupling rest on a further run, with no atom moved. All the others leave it out. In our tests on four compounds of Pb, formation energies lay 0.12 eV per atom below measured enthalpies on average without the coupling, and 0.03 below with it.", "The hull is built from a list of measured and predicted phases of these elements, in the same method. Most of those were relaxed by a learned potential and then loosely by DFT, which in a few left the potential's cell as it was.", "In our tests the cohesive energies of 22 transition metals missed by 0.4 eV per atom on average, and a compound carries its elements' errors in proportion.", "Without spin–orbit coupling, which lowers free atoms of Tl, Pb, Bi and Po, the cohesive energy is too high.", "A label such as Pt1 counts that element's sites, in the structure's order.", "The formation energy is relative to fcc Pb, fcc Pt and O₂ molecules.", "Our list of phases has no other structure of this formula, so none was compared."], "caution": "Some of these results are doubtful; see the notes after them.", "structure": {"cell": {"a": 12.018, "b": 6.216, "c": 5.368, "beta": 110.53}, "sites": [["Pb", "4i", 0.2983, 0, 0.8424], ["Pt", "2a", 0, 0, 0], ["Pt", "4h", 0, 0.2513, 0.5], ["O", "4i", 0.0877, 0, 0.4011], ["O", "4i", 0.4063, 0, 0.5577], ["O", "8j", 0.0951, 0.227, 0.8922]], "relaxed_in": "r²SCAN+rVV10", "before_relaxation": {"source": "a calculated one from the Open Quantum Materials Database", "space_group": "C2/m", "cell": {"a": 11.905, "b": 6.303, "c": 5.434, "beta": 110.75}, "sites": [["Pb", "4i", 0.2954, 0, 0.8415], ["Pt", "2a", 0, 0, 0], ["Pt", "4h", 0, 0.2512, 0.5], ["O", "4i", 0.0894, 0, 0.4023], ["O", "4i", 0.4042, 0, 0.5554], ["O", "8j", 0.0985, 0.2241, 0.8921]]}}, "values": {"formation_energy_eV_per_atom": -0.863, "energy_above_hull_meV_per_atom": 59, "cohesive_energy_eV_per_atom": 4.51, "band_gap_eV": 1.04, "gap_is_direct": false, "least_direct_gap_eV": 1.39, "density_g_per_cm3": 9.97, "volume_Å3_per_atom": 14.44, "magnetic_order": "none", "formation_energy_with_spin_orbit_eV_per_atom": -0.841, "band_gap_with_spin_orbit_eV": 1.08, "least_direct_gap_with_spin_orbit_eV": 1.39, "dimensions_of_bonding": 2, "is_polar": false, "nearest_neighbours_Å": {"Pt–O": 2.0, "Pb–O": 2.3}, "neighbours": {"Pb": "6 O (3 at 2.30 to 2.33 and 3 at 2.80 to 2.91 Å) [PbO₃ trigonal pyramid]", "Pt1": "6 O (4 at 2.02 and 2 at 2.04 Å) [PtO₆ octahedron, angles 80 to 100°]", "Pt2": "6 O (2 at 2.00, 2 at 2.02 and 2 at 2.06 Å) [PtO₆ octahedron, angles 79 to 100°]", "O1": "3 Pt (1 at 2.04 and 2 at 2.06 Å) and 1 Pb at 2.80 Å", "O2": "2 Pt at 2.00 Å (101° apart) and 1 Pb at 2.33 Å", "O3": "2 Pt at 2.02 Å (100° apart) and 2 Pb at 2.30 and 2.91 Å"}, "shortest_distances_of_other_pairs_Å": {"Pt–Pt": 3.09, "Pb–Pt": 3.75, "Pb–Pb": 3.9}, "lowest_mixture_of_other_formulas": [{"formula": "Pb4Pt4O13", "space_group": "F-43m", "share_of_atoms": 0.646, "formation_energy_eV_per_atom": -0.984, "structure_is_from": "our own calculations"}, {"formula": "PbPt2O4", "space_group": "P-1", "share_of_atoms": 0.215, "formation_energy_eV_per_atom": -0.895, "structure_is_from": "the Materials Project"}, {"formula": "PtO2", "space_group": "Pnnm", "share_of_atoms": 0.139, "formation_energy_eV_per_atom": -0.671, "structure_is_from": "the Materials Project"}], "energy_above_that_mixture_meV_per_atom": 59}, "notes_on_the_results": {"notes": ["Through its 6 O, Pb shares edges with 2 Pb and 3 Pt, and corners with 7 Pt. Through its 6 O, Pt1 shares edges with 2 Pb and 4 Pt, and corners with 6 Pb. Through its 6 O, Pt2 shares edges with 2 Pb and 4 Pt, and corners with 4 Pb.", "The strongest bonds, judged by their lengths, form layers, and the shortest contact between those is Pb–O at 2.80 Å. The longer bonds between the layers would make it count as three-dimensional if all were about 0.1 Å shorter, so calling it layered says little about how firmly the layers hold.", "The relaxed crystal is itself among the listed phases, one from OQMD.", "No moments survive from a start with parallel spins.", "The band gap is indirect, from a point near k = (1.07, 0, −0.4) to a point near k = (0.13, 0.3, 0.34). The least direct gap lies at a point near k = (0.11, 0.5, −0.34). Here k is in the reciprocal axes of the conventional cell.", "In our tests on compounds of Rh, Ir, Pd, Pt or Au with oxygen or a halogen, so narrow a gap in r²SCAN+rVV10 was typically 45 to 65% narrower than HSE06's, which may itself be too wide."]}, "run_times": {"relaxation_and_ground_state": ["The learned potential PET-MAD, first guess at the structure, which DFT may not use (13 atoms): 15 s on 4 vCPUs (AMD EPYC).", "r²SCAN+rVV10 single point, 2 runs (13 atoms): 4 s (32 k-points) and 9 s (48 k-points, spin-polarised) on 4 vCPUs (AMD EPYC).", "r²SCAN+rVV10 relaxation, 2 runs (13 atoms): 15 s (48 k-points, 8 steps) and 18 s (216 k-points, 2 steps) on 16 vCPUs (Intel Xeon).", "r²SCAN+rVV10 single point with band energies (13 atoms, 48 k-points, bands at 118 k-points): 13 s on 16 vCPUs (Intel Xeon).", "r²SCAN+rVV10 single point with band energies (13 atoms, 48 k-points, bands at 41 k-points): 8 s on 4 vCPUs (AMD EPYC).", "r²SCAN+rVV10+SOC single point with band energies (13 atoms, 32 k-points, bands at 13 k-points): 18 s on 16 vCPUs (Intel Xeon).", "Together these used 19 vCPU-minutes."]}}